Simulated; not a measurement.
{"formula": "CuNi2Fe3(PO4)6", "space_group": "R3", "property": "band gap", "method": {"name": "HSE06, without phonons or spin–orbit coupling", "program": "dft", "known_error": "In our tests HSE06 and r²SCAN disagreed on which magnets are half-metals, as on Co₂MnSi and Co₂FeSi, and we have no test of one spin's gap against measurement."}, "notes": ["HSE06 exaggerates a metal's splitting of the spins, and can make a half-metal of one that really has no such gap, or no moments.", "The calculation keeps the crystal's symmetry, so it could miss a gap that needs orbitals or charges to order, or atoms to pair.", "The remaining notes are on the crystal's structure and ground state.", "r²SCAN binds monovalent Cu in oxides too weakly against divalent Cu and the metal, by about 0.1 eV for each Cu atom in our test against measurement. So it makes Cu₂O unstable against CuO and Cu, though the real one is stable.", "r²SCAN+U can choose the wrong magnetic order, or give one to a crystal that really has none."], "caution": "The crystal's structure or ground state is in some doubt; see the notes after the results.", "structure": {"cell": {"a": 8.515, "c": 20.306}, "sites": [["Cu", "3a", 0, 0, 0.0034], ["Ni", "3a", 0, 0, 0.1445], ["Ni", "3a", 0, 0, 0.6447], ["Fe", "3a", 0, 0, 0.2879], ["Fe", "3a", 0, 0, 0.5003], ["Fe", "3a", 0, 0, 0.7883], ["P", "9b", 0.037, 0.6675, 0.0605], ["P", "9b", 0.0391, 0.3719, 0.562], ["O", "9b", 0.0066, 0.2024, 0.9583], ["O", "9b", 0.0096, 0.8081, 0.4557], ["O", "9b", 0.0186, 0.1814, 0.5706], ["O", "9b", 0.0197, 0.8384, 0.0706], ["O", "9b", 0.1384, 0.6718, 0.9985], ["O", "9b", 0.1431, 0.4663, 0.5001], ["O", "9b", 0.1663, 0.6784, 0.3851], ["O", "9b", 0.1672, 0.485, 0.8854]], "relaxed_in": "r²SCAN+U (U = 2.4 eV on Ni and 2.5 eV on Fe)", "starting_structure": "a calculated one from the Alexandria database"}, "values": {"band_gap_eV": 0.0, "gap_of_one_spin_eV": 3.54, "sizes_of_the_largest_moments_within_atomic_spheres_μB": {"Fe": 3.95, "Ni": 1.75, "Cu": 1.18, "O": 0.18}}, "ground_state": {"method": "r²SCAN+U", "program": "dft", "energy_above_hull_meV_per_atom": 90, "band_gap_eV": 0.0, "magnetic_order": "ferrimagnetic"}, "notes_on_the_results": {"notes": ["The bands touch, cross or nearly do, so any gap is under 0.05 eV.", "The band edges aren't followed once the gap has closed, so how far the bands overlap or have crossed is unknown.", "It is a half-metal in HSE06: the minority spin has a gap of 3.54 eV, with the Fermi level about 0.3 eV above the gap's lower edge.", "In r²SCAN+U it isn't a half-metal.", "The remaining notes are on the crystal's structure and ground state.", "The ground state's Fermi level lies about 0.2 eV below a gap of about 0.9 eV, with 2 holes between them for every 36 atoms.", "The crystal comes out as a metal with its U, which suits insulators: a U favours moments, and an order of charges or orbitals that would open a gap can be missed."]}, "run_times": {"this_property": ["HSE06 single point with band energies, 3 runs (36 atoms, 50 k-points, spin-polarised): from 3.7 min (bands at 7 k-points) to 7.2 min (bands at 18 k-points) on 32 vCPUs (AMD EPYC), summing to 15 min.", "PBEsol+U single point, 6 runs (36 atoms, 9 k-points, spin-polarised): 18 to 41 s each on 4 vCPUs (AMD EPYC), summing to 3.4 min.", "PBEsol+U search for the lowest filling of the orbitals (36 atoms, 9 k-points, spin-polarised, light settings): 35 s on 4 vCPUs (AMD EPYC).", "Together these used 8.1 vCPU-hours."]}}